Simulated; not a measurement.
{"formula": "UV2Se6", "space_group": "C2/m", "property": "plasma frequency and Fermi velocity", "method": {"name": "r²SCAN+rVV10", "program": "The DFT code and BoltzTraP2 26.3.1", "known_error": "In our tests on 28 metals, its plasma frequencies missed the measured ones by 13% in the median and were mostly too high, most of all in the magnets Fe and FeSn, at 1.7 and 2.6 times the measured."}, "notes": ["BoltzTraP2 interpolated the bands from 770 irreducible k-points. The sums over the Fermi surface are at 300 K, without spin–orbit coupling. The plasma frequency is Drude's, unscreened. All electrons are taken to have one mean free path λ, which isn't calculated. Correlations that make electrons heavier are left out.", "In reality an actinide's 5f bands are much changed by spin–orbit coupling and by correlation, which are left out, so these figures are only a rough guide wherever those bands reach the Fermi level.", "These are the figures of the magnetic order that is given, and can change much with that order.", "The remaining notes are on the crystal's structure and ground state.", "A partly filled 5f shell has several states in r²SCAN, and a calculation can end in one that is up to 0.1 eV per atom above the lowest, with another gap and another ranking of the magnetic orders.", "The ground state's moments on uranium are the spins alone, without the orbital moments that spin–orbit coupling brings. The real moments on uranium, and their order, may be quite different, or they may vanish.", "r²SCAN puts the filled 5f levels of uranium too high and the empty ones too low, which can close a gap, and then makes its magnetic order unreliable.", "Without a U, r²SCAN+rVV10 can turn an insulating sulfide or selenide with moments into a metal, as r²SCAN did GaV₄S₈ in our tests, though most such metals had no gap in HSE06 either.", "r²SCAN+rVV10 can give a metal moments that are too large, or that the real one lacks, and can choose the wrong order."], "caution": "Some of these results are doubtful; see the notes after them.", "structure": {"cell": {"a": 15.911, "b": 3.78, "c": 7.614, "beta": 106.12}, "sites": [["U", "2a", 0, 0, 0], ["V", "4i", 0.3211, 0, 0.6448], ["Se", "4i", 0.1778, 0, 0.1196], ["Se", "4i", 0.1648, 0, 0.5692], ["Se", "4i", 0.4945, 0, 0.7343]], "relaxed_in": "r²SCAN+rVV10", "starting_structure": "a calculated one from the Alexandria database"}, "values": {"plasma_frequency_eV": 0.81, "rms_fermi_velocity_1e5_m_per_s": 1.0, "resistivity_times_mean_free_path_1e-16_ohm_m2": 80.3, "lowest_plasma_frequency_eV": 0.15, "highest_plasma_frequency_eV": 1.37, "resistivity_times_mean_free_path_along_best_axis_1e-16_ohm_m2": 28.5, "resistivity_times_mean_free_path_along_worst_axis_1e-16_ohm_m2": null, "spin_polarisation_of_current_percent": 100}, "ground_state": {"method": "r²SCAN+rVV10", "program": "dft", "energy_above_hull_meV_per_atom": 88, "magnetic_order": "ferromagnetic", "kind_of_order_is_decided_in_this_method": false}, "notes_on_the_results": {"notes": ["Those differ slightly, which adds to the error of any difference between the runs, and can by itself fail a check.", "The plasma frequency is 1.37 eV along b, 0.29 at 5° from a and 0.15 at 5° from the normal to the ab plane, with a root mean square of 0.81.", "The resistivity times λ is 28.5 × 10⁻¹⁶ Ω m² along b, 563 at 4° from a and 1800 at 4° from the normal to the ab plane, with a harmonic mean of 80.3. A product of over 999 isn't given as a value, since it is only rough, and the k-mesh's noise can make it far too low.", "The mean plasma frequency is 0.81 eV for the majority spin and 0.03 eV for the minority spin, which add in squares. In these sums the two spins have 0.62 and 0.00 states per eV and atom. With one relaxation time, the current's spin polarisation is 100%, in favour of the majority spin.", "A plasma frequency under 0.2 eV may be mostly the k-mesh's noise.", "Its free electrons move almost only along one direction. Such a metal often opens a gap by a Peierls distortion, which needs a larger cell or less symmetry than the relaxation allows.", "The remaining notes are on the crystal's structure and ground state.", "The magnetic order is undecided, since the lowest states are too close to rank with confidence."]}, "run_times": {"this_property": ["r²SCAN+rVV10 single point with band energies, 6 runs (9 atoms, 480 k-points, spin-polarised): from 31 s (bands at 112 k-points) to 67 s (bands at 770 k-points) on 16 vCPUs (Intel Xeon), summing to 5.1 min.", "r²SCAN+rVV10 single point with band energies, 5 runs (9 atoms, 480 k-points, spin-polarised): from 1.8 min (bands at 320 k-points) to 5.8 min (bands at 770 k-points) on 16 vCPUs (Intel Xeon), summing to 16 min.", "BoltzTraP2, band interpolation and Boltzmann transport, 3 runs (9 atoms, 9 bands): from 3 s (112 irreducible k-points) to 5 s (770 irreducible k-points) on 4 vCPUs (AMD EPYC), summing to 11 s.", "Together these used 5.5 vCPU-hours."]}}